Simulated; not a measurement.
{"formula": "LaPdAs2", "space_group": "Cmcm", "property": "electric field gradients and quadrupole couplings", "method": {"name": "r²SCAN", "program": "dft", "known_error": "In our tests on 74 crystals, 83 quadrupole couplings of various elements lay typically 10% from the measured ones, and within 25% four times in five, though small ones can be far off."}, "notes": ["The gradients are for atoms at rest. Vzz is the tensor's principal value of largest size. A coupling is the size of eQVzz/h, for the isotope's tabulated quadrupole moment Q (Stone, IAEA, INDC(NDS)-0833, 2021). A site's number counts its element's sites in the structure's order."], "caution": "Some of these results are doubtful; see the notes after them.", "structure": {"cell": {"a": 4.44, "b": 16.433, "c": 4.76}, "sites": [["La", "4c", 0, 0.1092, 0.25], ["Pd", "4c", 0, 0.3173, 0.25], ["As", "4c", 0, 0.4692, 0.25], ["As", "4c", 0, 0.7459, 0.25]], "relaxed_in": "r²SCAN", "starting_structure": "a calculated one from the Alexandria database"}, "values": {"sites": {"La": {"Vzz_1e21_V_per_m2": 6.05, "asymmetry": 0.19, "isotope": "139La", "quadrupole_coupling_size_MHz": 30.1, "highest_NQR_line_MHz": 6.43}, "Pd": {"Vzz_1e21_V_per_m2": null}, "As1": {"Vzz_1e21_V_per_m2": 23.4, "asymmetry": 0.24, "Vzz_axis": "along c", "isotope": "75As", "quadrupole_coupling_size_MHz": 176, "highest_NQR_line_MHz": 88.9}, "As2": {"Vzz_1e21_V_per_m2": -12.4, "asymmetry": 0.82, "Vzz_axis": "along b", "isotope": "75As", "quadrupole_coupling_size_MHz": 93.5, "highest_NQR_line_MHz": 51.8}}}, "ground_state": {"method": "r²SCAN", "program": "dft", "energy_above_hull_meV_per_atom": 65, "magnetic_order": "none"}, "notes_on_the_results": {"notes": ["In 10²¹ V/m², Vzz comes out as +3.66 (asymmetry 0.02) at Pd. That isn't given as a value, since it's what is left of large parts that cancel, on which our codes have disagreed.", "By Löwdin's projections, As1's p orbital along the axis of Vzz holds 0.94 electrons, and the two across it 1.34 each on average; As2's p orbital along the axis of Vzz holds 1.33 electrons, and the two across it 1.14 each on average. These counts move charge from anions to cations, so they compare only between sites with like neighbours, and to about 0.03 electron. In our tests such counts followed large changes of a gradient, but not always those of about 10%.", "At La, a coarser mesh of k-points may change the gradient by up to a quarter, or by 0.04 × 10²¹ V/m² where it is small.", "Where the asymmetry is near 1, Vzz's sign and axis say little.", "The remaining notes are on the crystal's structure and ground state.", "Learned potentials relaxed some other structures of this formula and put them higher, and DFT didn't calculate them, so one may still be lower."]}, "run_times": {"this_property": ["r²SCAN single point with electric field gradients, 2 runs (8 atoms): 13 s (1,080 k-points) and 28 s (2,250 k-points) on 16 vCPUs (AMD EPYC).", "r²SCAN single point (8 atoms, 480 k-points): 40 s on 4 vCPUs (AMD EPYC).", "Together these used 14 vCPU-minutes."]}}